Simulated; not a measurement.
{"fragment": "Al(CH3CH(CH2)CH3)Cl", "formula": "AlC4H9Cl", "abbreviations": {"CH3CH(CH2)CH3": "isobutyl, C4H9"}, "face": "Al₃Ti(110)", "about": "Part of a network of reactions for the thermal atomic layer deposition of Al3Ti on itself. The slab was cut from the crystal at rev-vdW-DF2's lattice (a = 3.833, c = 8.610 Å), and is 8.1 Å thick, with its lowest 57% of atoms held and Al outermost. In rev-vdW-DF2 it had the lowest surface energy of 23 endings of 9 low-index faces that aren't polar, each in its smallest cell, at chemical potentials midway between those of the film's equilibria with its two neighbouring solids. In rev-vdW-DF2's tests of this slab with Cl, CO and an adatom, a finer k-mesh than the energies' moved an energy of adsorption by up to 0.03 eV (1.9%), a wider cell (where the site was the same) by 0.007 eV (0.5%), and more held layers by 0.07 eV (4.5%), where the percentages are of those energies' mean size.", "method": "Plane-wave PAW DFT. rev-vdW-DF2 made the structures and vibrations, from starts that learned potentials proposed, and r²SCAN+rVV10, optB88-vdW and RPBE are single points on those structures. optB88-vdW is close kin to rev-vdW-DF2, so their agreement shows little, and RPBE has no dispersion, so it binds large fragments too weakly. A star marks what is adsorbed. Each fragment is alone in its cell on a clean face, where a film that grows is crowded and rough. Energies are electronic, with no zero-point energy unless they say so. The slab is Al66Ti18, with its lowest 48 atoms held, in a cell of 1.40 nm² by 27.5 Å, with a dipole correction. Its k-mesh is 2×2 shifted for structures and 3×3 shifted for energies, which are extrapolated from a Gaussian smearing of 0.2 eV. Each energy had a search for lower electronic states. rev-vdW-DF2's also tested for a magnet, and the other methods have spin only where it found one. Free molecules and solids were relaxed in rev-vdW-DF2 too, in cells and meshes of their own, and each method has one cutoff for them and the slab. Atoms count as bonded within 1.22 times the sum of their covalent radii plus 0.1 Å, and hollows of different stacking aren't told apart. Wavenumbers are with the slab held still, so by the reduced mass the stretch of a bond to one of its atoms is too low, by up to about half where that atom is much the lighter.", "search": "The learned potential PET-MAD relaxed 112 starts, which were made by docking it at random sites. It then tried 96 changes to the lowest. Another learned potential relaxed 144 more starts. DFT relaxed 5 of the proposed structures.", "known_errors": ["Against 9 binding energies of H, O and small molecules on Ru, Rh and Ir, derived from measurements, the mean absolute error was 0.33 eV (29% of the mean size) in rev-vdW-DF2, 0.49 (43%) in r²SCAN+rVV10, 0.33 (29%) in optB88-vdW and 0.29 (25%) in RPBE. In rev-vdW-DF2, all of them were too strong. RPBE's error is mostly that of NH₃ and two alkanes, which it binds too weakly or not at all. In rev-vdW-DF2, 7 differences between them of over 0.2 eV (0.61 on average) were 25% off, and 100% had the right sign. So rev-vdW-DF2 missed our pass mark (0.2 eV and 25%, with differences under 50% off and 85% right in sign). Trends between faces are barely tested. No measured case had a halogen, a precursor or a large ligand, or was on Mo or a compound.", "In all 26 whole reactions that were checked against tabulated enthalpies (of metal halides, carbonyls and RuO₄), all four methods put the way from the gaseous precursor to the film too far uphill, by a mean 1.6 to 1.9 eV a molecule (47% to 57% of the mean size). Their spread doesn't show this error, and how it's shared among the steps is unknown.", "A random 75 early fragments were searched again, about three times as hard and from another seed. In rev-vdW-DF2 that found a state over 0.1 eV lower (3% of a mean formation energy) in 6 of them, by at most 0.8 eV. The larger ones among them had had about 50 to 65 starts on PET-MAD, where later ones have 112."], "first_starts_that_became_something_else_on_PET-MAD": {"Al(CH3CH(CH2)CH3)* + Cl*": 3}, "formation_energy_eV": {"reaction": "Al(solid) + 4 CH4(g) + HCl(g) → Al(CH3CH(CH2)CH3)Cl* + 4 H2(g)", "rev-vdW-DF2": 0.1, "r²SCAN+rVV10": 0.34, "optB88-vdW": -0.07, "RPBE": 1.48, "range": "1.55 eV, 312% of their mean size (0.41 eV without RPBE)", "signs": "differ"}, "in_rev-vdW-DF2": {"bonded": "Al to 4 Al and 1 Ti; Cl to 1 Al", "bonds_to_the_slab_Å": {"Al1–Ti(s)": [2.68], "Al1–Al(s)": [2.83, 2.94, 2.99, 3.06], "Cl15–Al(s)": [2.4]}, "own_bonds_Å": {"Al1–C2": 1.99, "C2–C5": 1.54, "C5–C7": 1.53, "C5–C11": 1.53, "Al1–Cl15": 2.38}, "bader_charge_e": -0.56, "bader_charges_e": {"Al1": 1.05, "C2": -0.67, "C5": 0.08, "C7": 0.02, "C11": 0.03, "Cl15": -0.88}, "work_function_eV": {"clean": 4.3, "with_it": 4.29}, "d_band_centre_of_the_bonded_atoms_when_clean_eV": 1.23, "largest_move_of_a_slab_atom_Å": 0.12, "structure_Å": "Al1 0.00 0.00 1.42; C2 1.02 0.69 2.98; H3 0.81 0.07 3.86; H4 2.10 0.55 2.74; C5 0.76 2.17 3.31; H6 0.88 2.78 2.38; C7 -0.67 2.39 3.80; H8 -0.85 1.81 4.73; H9 -0.87 3.45 4.01; H10 -1.41 2.05 3.06; C11 1.79 2.72 4.31; H12 1.61 3.79 4.52; H13 2.81 2.62 3.92; H14 1.73 2.17 5.26; Cl15 -1.53 -1.52 2.43; Ti(s) -0.16 0.09 -1.26; Al(s) 1.23 2.29 -0.07; Al(s) -1.59 -2.09 0.10; Al(s) -1.54 2.22 -0.01; Al(s) 1.22 -2.09 -0.05"}, "run_times": ["a search for a fragment's poses with the learned potential PET-MAD (99 atoms): 814 s on 16 vCPUs (AMD EPYC).", "relaxations with a learned potential, and not DFT (99 atoms): 37 s on one shared H100.", "rev-vdW-DF2 relaxation of a slab, 6 runs (84 to 99 atoms): 22 to 391 s each on 16 vCPUs (AMD EPYC, Intel Xeon).", "rev-vdW-DF2 single point on a slab, with a search for lower electronic states, 3 runs (84 to 99 atoms): 15 to 435 s each on 16 vCPUs (AMD EPYC, Intel Xeon).", "r²SCAN+rVV10 single point on a slab, with a search for lower electronic states, 2 runs (84 to 99 atoms): 85 to 344 s each on 16 vCPUs (AMD EPYC, Intel Xeon).", "optB88-vdW single point on a slab, with a search for lower electronic states, 2 runs (84 to 99 atoms): 29 to 66 s each on 16 vCPUs (AMD EPYC, Intel Xeon).", "RPBE single point on a slab, with a search for lower electronic states, 2 runs (84 to 99 atoms): 21 to 55 s each on 16 vCPUs (AMD EPYC, Intel Xeon).", "rev-vdW-DF2 force constants of an adsorbate by finite differences in the DFT code, 3 runs (99 atoms): 413 to 708 s each on 16 vCPUs (AMD EPYC, Intel Xeon)."]}